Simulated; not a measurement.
{"material": "amorphous Nb₀.₇La₀.₃O₂.₂ on 4H-SiC", "family": "amorphous insulators on GaN and silicon carbide", "design": {"channel": "4H-SiC", "host": "Nb", "guest": "La", "share": 0.3, "nitrogen": 0}, "what": "one periodic stack of amorphous Nb₀.₇La₀.₃O₂.₂ and 4H-SiC(0001), with two interfaces", "formula": "La9Nb21C120H24O78Si120", "method": "Quenched from the melt with the learned potential PET-MAD, and partly relaxed in r²SCAN with the channel's inner planes held. The barriers use this stack's line-up, HSE06 edges for the channel, and dielectric-dependent PBE0 edges for the vibrating glass. The channel is two mirrored halves, whose backs are capped with hydrogen and face each other across a gap.", "check_against_measurements": {"summary": "Barriers for holes were compared with 18 photoemission values from three groups, mostly of simple oxides on GaN. A change of insulator within one group's values was 0.63 eV off, against 1.03 eV for predicting no change, but among the metal oxides alone it was hardly better than predicting no change. Barriers for electrons failed the same check (1.6 eV off, no better than no change), and oxynitrides, the interface's own dipole and the other properties are unchecked.", "properties": {"barrier for holes": {"bar": "missed, with an error in a change of 0.63 eV, where 0.5 was allowed and predicting no change gives 1.03", "least_change_taken_as_resolved": "0.65 eV"}}, "failed": {"barrier for electrons": "an error in a change of 1.63 eV, against a bar of 0.50 and 1.60 for predicting no change"}}, "known_limit": "Against 12 measured cases on GaN and SiC, ten of this method's conduction edges were within about 0.8 eV, as often high as low. MgO's was about 3 eV too low, and that of an oxide of Al and Ti 1.5 eV too high. So a change in the barrier for electrons between insulators was no better than predicting none.", "caveats": ["By our own rule, a cell is partly crystallised if its cations' strongest Bragg peak is over half a perfect crystal's. Glassy ones have 0.15 to 0.4 of it, and some lie between.", "The hybrid's gaps of these glasses can miss those of real films by about 2 eV either way. Silica's is 9.9 eV against a measured 8.9 (Afanas'ev and Stesmans, 2000), and MgO's barriers on GaN are 2.3 eV for holes and 0.1 for electrons, against a measured 1.2 and 2.8 (Supardan and colleagues, 2019)."], "quench_ps": 13.8, "partly_crystallised": false, "strongest_bragg_peak_of_the_cations": 0.212, "barriers_ev": {"electrons": 0.165, "holes": 2.102}, "r2scan_gap_at_one_k_point_ev": 1.453, "largest_force_left_ev_angstrom": 0.424, "structure_from_learned_potential": {"lattice_angstrom": [[9.228, 5.328, 0.0], [-9.228, 5.328, 0.0], [0.0, 0.0, 50.029]], "sites_fractional": [["Si", 1.0, 0.5028, 0.5477], ["Si", 0.1686, 0.8359, 0.5471], ["Si", 0.0042, 0.0028, 0.5479], ["Si", 0.163, 0.3395, 0.5489], ["Si", 0.3333, 0.6704, 0.5467], ["Si", 0.3344, 0.1684, 0.5477], ["Si", 0.4996, 0.5011, 0.5487], ["Si", 0.6677, 0.8344, 0.548], ["Si", 0.4997, 0.0001, 0.5466], ["Si", 0.6649, 0.3318, 0.5465], ["Si", 0.8356, 0.667, 0.5473], ["Si", 0.8315, 0.165, 0.548], ["C", 0.1659, 0.6684, 0.5346], ["C", 0.334, 0.0023, 0.5346], ["C", 0.1685, 0.1725, 0.5363], ["C", 0.3326, 0.5019, 0.5359], ["C", 0.5017, 0.8347, 0.5347], ["C", 0.4991, 0.3345, 0.5352], ["C", 0.6676, 0.6675, 0.5359], ["C", 0.8357, 0.0004, 0.5356], ["C", 0.6664, 0.1658, 0.5347], ["C", 0.8326, 0.4994, 0.5351], ["C", 0.0015, 0.8354, 0.5352], ["C", 0.9966, 0.3341, 0.5355], ["Si", 0.1664, 0.6669, 0.4972], ["Si", 0.3334, 0.0004, 0.4972], ["Si", 0.1671, 0.1681, 0.4979], ["Si", 0.333, 0.5, 0.4978], ["Si", 0.5004, 0.8335, 0.4972], ["Si", 0.4995, 0.3334, 0.4975], ["Si", 0.6667, 0.6668, 0.4978], ["Si", 0.8338, 1.0, 0.4977], ["Si", 0.6667, 0.1664, 0.4972], ["Si", 0.8332, 0.4998, 0.4973], ["Si", 0.0002, 0.8338, 0.4974], ["Si", 0.9993, 0.3333, 0.4977], ["C", 0.1667, 0.5, 0.485], ["C", 0.3333, 0.8333, 0.485], ["C", 0.1667, 1.0, 0.485], ["C", 0.3333, 0.3333, 0.485], ["C", 0.5, 0.6667, 0.485], ["C", 0.5, 0.1667, 0.485], ["C", 0.6667, 0.5, 0.485], ["C", 0.8333, 0.8333, 0.485], ["C", 0.6667, 1.0, 0.485], ["C", 0.8333, 0.3333, 0.485], ["C", 0.0, 0.6667, 0.485], ["C", 0.0, 0.1667, 0.485], ["Si", 0.1667, 0.5, 0.4471], ["Si", 0.3333, 0.8333, 0.4471], ["Si", 0.1667, 1.0, 0.4471], ["Si", 0.3333, 0.3333, 0.4471], ["Si", 0.5, 0.6667, 0.4471], ["Si", 0.5, 0.1667, 0.4471], ["Si", 0.6667, 0.5, 0.4471], ["Si", 0.8333, 0.8333, 0.4471], ["Si", 0.6667, 1.0, 0.4471], ["Si", 0.8333, 0.3333, 0.4471], ["Si", 0.0, 0.6667, 0.4471], ["Si", 0.0, 0.1667, 0.4471], ["C", 0.1667, 0.6667, 0.4345], ["C", 0.3333, 0.0, 0.4345], ["C", 0.1667, 0.1667, 0.4345], ["C", 0.3333, 0.5, 0.4345], ["C", 0.5, 0.8333, 0.4345], ["C", 0.5, 0.3333, 0.4345], ["C", 0.6667, 0.6667, 0.4345], ["C", 0.8333, 0.0, 0.4345], ["C", 0.6667, 0.1667, 0.4345], ["C", 0.8333, 0.5, 0.4345], ["C", 0.0, 0.8333, 0.4345], ["C", 0.0, 0.3333, 0.4345], ["Si", 0.1667, 0.6667, 0.3968], ["Si", 0.3333, 0.0, 0.3968], ["Si", 0.1667, 0.1667, 0.3968], ["Si", 0.3333, 0.5, 0.3968], ["Si", 0.5, 0.8333, 0.3968], ["Si", 0.5, 0.3333, 0.3968], ["Si", 0.6667, 0.6667, 0.3968], ["Si", 0.8333, 0.0, 0.3968], ["Si", 0.6667, 0.1667, 0.3968], ["Si", 0.8333, 0.5, 0.3968], ["Si", 0.0, 0.8333, 0.3968], ["Si", 0.0, 0.3333, 0.3968], ["C", 1.0, 0.5, 0.3843], ["C", 0.1667, 0.8333, 0.3843], ["C", 0.0, 0.0, 0.3843], ["C", 0.1667, 0.3333, 0.3843], ["C", 0.3333, 0.6667, 0.3843], ["C", 0.3333, 0.1667, 0.3843], ["C", 0.5, 0.5, 0.3843], ["C", 0.6667, 0.8333, 0.3843], ["C", 0.5, 1.0, 0.3843], ["C", 0.6667, 0.3333, 0.3843], ["C", 0.8333, 0.6667, 0.3843], ["C", 0.8333, 0.1667, 0.3843], ["Si", 1.0, 0.5, 0.3465], ["Si", 0.1667, 0.8333, 0.3465], ["Si", 0.0, 0.0, 0.3465], ["Si", 0.1667, 0.3333, 0.3465], ["Si", 0.3333, 0.6667, 0.3465], ["Si", 0.3333, 0.1667, 0.3465], ["Si", 0.5, 0.5, 0.3465], ["Si", 0.6667, 0.8333, 0.3465], ["Si", 0.5, 1.0, 0.3465], ["Si", 0.6667, 0.3333, 0.3465], ["Si", 0.8333, 0.6667, 0.3465], ["Si", 0.8333, 0.1667, 0.3465], ["C", 0.1667, 0.6667, 0.3338], ["C", 0.3333, 0.0, 0.3338], ["C", 0.1667, 0.1667, 0.3338], ["C", 0.3333, 0.5, 0.3338], ["C", 0.5, 0.8333, 0.3338], ["C", 0.5, 0.3333, 0.3338], ["C", 0.6667, 0.6667, 0.3338], ["C", 0.8333, 0.0, 0.3338], ["C", 0.6667, 0.1667, 0.3338], ["C", 0.8333, 0.5, 0.3338], ["C", 0.0, 0.8333, 0.3338], ["C", 0.0, 0.3333, 0.3338], ["H", 0.1667, 0.6667, 0.3125], ["H", 0.3333, 0.0, 0.3125], ["H", 0.1667, 0.1667, 0.3125], ["H", 0.3333, 0.5, 0.3125], ["H", 0.5, 0.8333, 0.3125], ["H", 0.5, 0.3333, 0.3125], ["H", 0.6667, 0.6667, 0.3125], ["H", 0.8333, 0.0, 0.3125], ["H", 0.6667, 0.1667, 0.3125], ["H", 0.8333, 0.5, 0.3125], ["H", 0.0, 0.8333, 0.3125], ["H", 0.0, 0.3333, 0.3125], ["Si", 0.996, 0.5034, 0.9992], ["Si", 0.1697, 0.8396, 0.9989], ["Si", 0.0013, 0.0039, 0.9993], ["Si", 0.1656, 0.3361, 0.0001], ["Si", 0.3383, 0.67, 0.9983], ["Si", 0.336, 0.1715, 0.002], ["Si", 0.4965, 0.4982, 0.9998], ["Si", 0.6686, 0.8378, 0.998], ["Si", 0.4983, 0.0045, 0.9991], ["Si", 0.6678, 0.337, 0.0006], ["Si", 0.831, 0.669, 0.0007], ["Si", 0.8301, 0.1677, 0.9993], ["C", 0.1682, 0.6698, 0.0108], ["C", 0.3333, 0.0027, 0.0128], ["C", 0.1675, 0.1706, 0.0128], ["C", 0.3323, 0.5019, 0.0123], ["C", 0.5013, 0.8382, 0.0112], ["C", 0.5022, 0.3369, 0.0133], ["C", 0.6632, 0.6681, 0.0118], ["C", 0.8338, 0.0031, 0.012], ["C", 0.6654, 0.1685, 0.0123], ["C", 0.8326, 0.503, 0.0132], ["C", 0.0011, 0.8357, 0.0117], ["C", 0.9981, 0.3357, 0.0113], ["Si", 0.1671, 0.6673, 0.0495], ["Si", 0.3333, 0.9999, 0.0505], ["Si", 0.1665, 0.1674, 0.0505], ["Si", 0.3332, 0.5005, 0.0502], ["Si", 0.5004, 0.8343, 0.0496], ["Si", 0.5007, 0.3344, 0.0508], ["Si", 0.6657, 0.667, 0.0499], ["Si", 0.8331, 0.0004, 0.0498], ["Si", 0.6663, 0.1665, 0.0502], ["Si", 0.8333, 0.5005, 0.0506], ["Si", 0.0004, 0.8337, 0.05], ["Si", 0.9996, 0.3336, 0.0499], ["C", 0.1667, 0.5, 0.0628], ["C", 0.3333, 0.8333, 0.0628], ["C", 0.1667, 1.0, 0.0628], ["C", 0.3333, 0.3333, 0.0628], ["C", 0.5, 0.6667, 0.0628], ["C", 0.5, 0.1667, 0.0628], ["C", 0.6667, 0.5, 0.0628], ["C", 0.8333, 0.8333, 0.0628], ["C", 0.6667, 1.0, 0.0628], ["C", 0.8333, 0.3333, 0.0628], ["C", 0.0, 0.6667, 0.0628], ["C", 0.0, 0.1667, 0.0628], ["Si", 0.1667, 0.5, 0.1007], ["Si", 0.3333, 0.8333, 0.1007], ["Si", 0.1667, 1.0, 0.1007], ["Si", 0.3333, 0.3333, 0.1007], ["Si", 0.5, 0.6667, 0.1007], ["Si", 0.5, 0.1667, 0.1007], ["Si", 0.6667, 0.5, 0.1007], ["Si", 0.8333, 0.8333, 0.1007], ["Si", 0.6667, 1.0, 0.1007], ["Si", 0.8333, 0.3333, 0.1007], ["Si", 0.0, 0.6667, 0.1007], ["Si", 0.0, 0.1667, 0.1007], ["C", 0.1667, 0.6667, 0.1133], ["C", 0.3333, 0.0, 0.1133], ["C", 0.1667, 0.1667, 0.1133], ["C", 0.3333, 0.5, 0.1133], ["C", 0.5, 0.8333, 0.1133], ["C", 0.5, 0.3333, 0.1133], ["C", 0.6667, 0.6667, 0.1133], ["C", 0.8333, 0.0, 0.1133], ["C", 0.6667, 0.1667, 0.1133], ["C", 0.8333, 0.5, 0.1133], ["C", 0.0, 0.8333, 0.1133], ["C", 0.0, 0.3333, 0.1133], ["Si", 0.1667, 0.6667, 0.151], ["Si", 0.3333, 0.0, 0.151], ["Si", 0.1667, 0.1667, 0.151], ["Si", 0.3333, 0.5, 0.151], ["Si", 0.5, 0.8333, 0.151], ["Si", 0.5, 0.3333, 0.151], ["Si", 0.6667, 0.6667, 0.151], ["Si", 0.8333, 0.0, 0.151], ["Si", 0.6667, 0.1667, 0.151], ["Si", 0.8333, 0.5, 0.151], ["Si", 0.0, 0.8333, 0.151], ["Si", 0.0, 0.3333, 0.151], ["C", 1.0, 0.5, 0.1635], ["C", 0.1667, 0.8333, 0.1635], ["C", 0.0, 0.0, 0.1635], ["C", 0.1667, 0.3333, 0.1635], ["C", 0.3333, 0.6667, 0.1635], ["C", 0.3333, 0.1667, 0.1635], ["C", 0.5, 0.5, 0.1635], ["C", 0.6667, 0.8333, 0.1635], ["C", 0.5, 1.0, 0.1635], ["C", 0.6667, 0.3333, 0.1635], ["C", 0.8333, 0.6667, 0.1635], ["C", 0.8333, 0.1667, 0.1635], ["Si", 1.0, 0.5, 0.2013], ["Si", 0.1667, 0.8333, 0.2013], ["Si", 0.0, 0.0, 0.2013], ["Si", 0.1667, 0.3333, 0.2013], ["Si", 0.3333, 0.6667, 0.2013], ["Si", 0.3333, 0.1667, 0.2013], ["Si", 0.5, 0.5, 0.2013], ["Si", 0.6667, 0.8333, 0.2013], ["Si", 0.5, 1.0, 0.2013], ["Si", 0.6667, 0.3333, 0.2013], ["Si", 0.8333, 0.6667, 0.2013], ["Si", 0.8333, 0.1667, 0.2013], ["C", 0.1667, 0.6667, 0.2139], ["C", 0.3333, 0.0, 0.2139], ["C", 0.1667, 0.1667, 0.2139], ["C", 0.3333, 0.5, 0.2139], ["C", 0.5, 0.8333, 0.2139], ["C", 0.5, 0.3333, 0.2139], ["C", 0.6667, 0.6667, 0.2139], ["C", 0.8333, 0.0, 0.2139], ["C", 0.6667, 0.1667, 0.2139], ["C", 0.8333, 0.5, 0.2139], ["C", 0.0, 0.8333, 0.2139], ["C", 0.0, 0.3333, 0.2139], ["H", 0.1667, 0.6667, 0.2353], ["H", 0.3333, 0.0, 0.2353], ["H", 0.1667, 0.1667, 0.2353], ["H", 0.3333, 0.5, 0.2353], ["H", 0.5, 0.8333, 0.2353], ["H", 0.5, 0.3333, 0.2353], ["H", 0.6667, 0.6667, 0.2353], ["H", 0.8333, 0.0, 0.2353], ["H", 0.6667, 0.1667, 0.2353], ["H", 0.8333, 0.5, 0.2353], ["H", 0.0, 0.8333, 0.2353], ["H", 0.0, 0.3333, 0.2353], ["O", 0.3385, 0.0038, 0.6197], ["Nb", 0.2342, 0.1299, 0.8134], ["Nb", 0.1918, 0.4505, 0.8847], ["O", 0.6756, 0.3417, 0.9676], ["O", 0.4089, 0.2421, 0.7167], ["O", 0.6681, 0.8429, 0.5807], ["O", 0.8748, 0.0634, 0.8757], ["O", 0.3501, 0.4603, 0.8641], ["Nb", 0.5075, 0.3943, 0.6953], ["O", 0.9583, 0.6281, 0.9195], ["O", 0.1174, 0.2064, 0.6868], ["O", 0.6806, 0.5288, 0.9177], ["O", 0.7794, 0.6054, 0.6303], ["O", 0.1084, 0.3679, 0.8389], ["Nb", 0.7779, 0.866, 0.8762], ["Nb", 0.3183, 0.0225, 0.939], ["O", 0.1531, 0.4552, 0.6805], ["Nb", 0.1903, 0.3184, 0.6576], ["O", 0.0357, 0.0536, 0.8198], ["O", 0.8738, 0.2329, 0.6976], ["O", 0.8182, 0.1462, 0.5806], ["Nb", 0.3295, 0.495, 0.8277], ["O", 0.3603, 0.3197, 0.8228], ["O", 0.2557, 0.436, 0.7888], ["Nb", 0.0712, 0.3851, 0.7711], ["O", 0.8931, 0.7462, 0.8024], ["O", 0.675, 0.8401, 0.9657], ["O", 0.5783, 0.7743, 0.8807], ["O", 0.1644, 0.6726, 0.6209], ["O", 0.1922, 0.8608, 0.9657], ["La", 0.4011, 0.3661, 0.7577], ["O", 0.9259, 0.224, 0.7846], ["Nb", 0.9366, 0.6412, 0.6119], ["O", 0.1072, 0.312, 0.9108], ["O", 0.0195, 0.4429, 0.7376], ["O", 0.2782, 0.4963, 0.6272], ["O", 0.3108, 0.6254, 0.9024], ["La", 0.9246, 0.0709, 0.9319], ["O", 0.3367, 0.1582, 0.5811], ["O", 0.2212, 0.123, 0.9261], ["O", 0.8147, 0.167, 0.9662], ["O", 0.8578, 0.375, 0.8382], ["Nb", 0.52, 0.1934, 0.6063], ["La", 0.5612, 0.6831, 0.9307], ["O", 0.3938, 0.4327, 0.9177], ["Nb", 0.102, 0.4515, 0.6108], ["O", 0.0394, 0.8435, 0.6244], ["Nb", 0.0467, 0.5193, 0.832], ["Nb", 0.6855, 0.6261, 0.8119], ["O", 0.7877, 0.8433, 0.8358], ["O", 0.9796, 0.5084, 0.9667], ["O", 0.6909, 0.5308, 0.8409], ["O", 0.6473, 0.1431, 0.6246], ["Nb", 0.1593, 0.0204, 0.6083], ["O", 0.4991, 0.5016, 0.5808], ["Nb", 0.3062, 0.3136, 0.9446], ["La", 0.8346, 0.1352, 0.8317], ["O", 0.273, 0.1308, 0.7786], ["Nb", 0.0573, 0.3378, 0.7104], ["O", 0.8042, 0.8406, 0.9128], ["La", 0.5385, 0.5685, 0.6227], ["La", 0.7941, 0.3073, 0.6612], ["O", 0.3296, 0.6871, 0.5793], ["Nb", 0.6677, 0.1687, 0.9398], ["O", 0.6791, 0.0361, 0.9196], ["O", 0.6166, 0.5052, 0.7833], ["O", 0.5132, 0.6429, 0.8161], ["O", 0.6009, 0.0093, 0.8437], ["O", 0.8511, 0.6638, 0.5797], ["O", 0.0301, 0.0108, 0.5807], ["O", 0.3483, 0.1827, 0.9691], ["O", 0.1866, 0.1659, 0.6314], ["O", 0.2085, 0.9622, 0.832], ["O", 0.2876, 0.8863, 0.9136], ["Nb", 0.9876, 0.8469, 0.8336], ["O", 0.1789, 0.845, 0.5799], ["O", 0.3496, 0.6682, 0.9657], ["O", 0.0544, 0.5079, 0.8766], ["O", 0.3982, 0.4124, 0.6642], ["O", 0.1448, 0.3577, 0.5812], ["O", 0.155, 0.3088, 0.7413], ["O", 0.0232, 0.6796, 0.8404], ["O", 0.0102, 0.0139, 0.9674], ["Nb", 0.696, 0.9957, 0.6069], ["O", 0.5314, 0.5272, 0.7199], ["O", 0.2774, 0.6427, 0.8368], ["O", 0.8046, 0.9807, 0.6301], ["O", 0.4745, 0.474, 0.9669], ["O", 0.6747, 0.3994, 0.6824], ["O", 0.7886, 0.3416, 0.9213], ["O", 0.4967, 0.8395, 0.6221], ["O", 0.4961, 0.1593, 0.9238], ["O", 0.0584, 0.5252, 0.7942], ["O", 0.4966, 0.9967, 0.5797], ["La", 0.8335, 0.5297, 0.878], ["O", 0.5265, 0.3293, 0.6269], ["O", 0.8187, 0.6573, 0.968], ["Nb", 0.3323, 0.822, 0.6058], ["Nb", 0.8017, 0.5182, 0.9422], ["O", 0.9253, 0.4656, 0.627], ["O", 0.6494, 0.3145, 0.5791], ["O", 0.02, 0.2946, 0.635], ["O", 0.1702, 0.336, 0.9663], ["La", 0.4237, 0.8559, 0.8663], ["La", 0.1712, 0.6511, 0.9368], ["O", 0.0056, 0.5141, 0.5804], ["O", 0.4922, 0.0239, 0.9659], ["O", 0.9245, 0.7975, 0.8702]]}, "structure_after_r2scan": {"lattice_angstrom": [[9.228, 5.328, 0.0], [-9.228, 5.328, 0.0], [0.0, 0.0, 50.029]], "sites_fractional": [["Si", 0.9994, 0.5014, 0.548], ["Si", 0.1682, 0.8347, 0.5471], ["Si", 0.0028, 0.0009, 0.5479], ["Si", 0.1633, 0.338, 0.5488], ["Si", 0.3326, 0.6686, 0.5469], ["Si", 0.3332, 0.1666, 0.5475], ["Si", 0.4988, 0.4999, 0.5485], ["Si", 0.6677, 0.8331, 0.5487], ["Si", 0.4993, 0.9991, 0.5467], ["Si", 0.6643, 0.3311, 0.5467], ["Si", 0.8352, 0.6653, 0.5479], ["Si", 0.8309, 0.1645, 0.5481], ["C", 0.1655, 0.6671, 0.5348], ["C", 0.3337, 0.001, 0.5346], ["C", 0.1674, 0.1707, 0.5363], ["C", 0.3323, 0.5009, 0.5358], ["C", 0.5015, 0.8334, 0.5351], ["C", 0.4984, 0.3334, 0.5352], ["C", 0.6678, 0.6668, 0.5362], ["C", 0.8348, 0.9995, 0.5359], ["C", 0.6661, 0.1654, 0.5349], ["C", 0.8321, 0.4984, 0.5353], ["C", 0.0006, 0.8337, 0.5354], ["C", 0.9965, 0.333, 0.5357], ["Si", 0.1662, 0.6666, 0.4973], ["Si", 0.3335, 0.0002, 0.4972], ["Si", 0.1669, 0.1679, 0.4978], ["Si", 0.3329, 0.4999, 0.4977], ["Si", 0.5005, 0.8332, 0.4974], ["Si", 0.4994, 0.3332, 0.4975], ["Si", 0.6669, 0.6668, 0.4979], ["Si", 0.8336, 0.9996, 0.4978], ["Si", 0.6667, 0.1663, 0.4973], ["Si", 0.8332, 0.4995, 0.4975], ["Si", 0.9999, 0.8333, 0.4975], ["Si", 0.9991, 0.3332, 0.4977], ["C", 0.1667, 0.5, 0.485], ["C", 0.3333, 0.8333, 0.485], ["C", 0.1667, 1.0, 0.485], ["C", 0.3333, 0.3333, 0.485], ["C", 0.5, 0.6667, 0.485], ["C", 0.5, 0.1667, 0.485], ["C", 0.6667, 0.5, 0.485], ["C", 0.8333, 0.8333, 0.485], ["C", 0.6667, 1.0, 0.485], ["C", 0.8333, 0.3333, 0.485], ["C", 0.0, 0.6667, 0.485], ["C", 0.0, 0.1667, 0.485], ["Si", 0.1667, 0.5, 0.4471], ["Si", 0.3333, 0.8333, 0.4471], ["Si", 0.1667, 1.0, 0.4471], ["Si", 0.3333, 0.3333, 0.4471], ["Si", 0.5, 0.6667, 0.4471], ["Si", 0.5, 0.1667, 0.4471], ["Si", 0.6667, 0.5, 0.4471], ["Si", 0.8333, 0.8333, 0.4471], ["Si", 0.6667, 1.0, 0.4471], ["Si", 0.8333, 0.3333, 0.4471], ["Si", 0.0, 0.6667, 0.4471], ["Si", 0.0, 0.1667, 0.4471], ["C", 0.1667, 0.6667, 0.4345], ["C", 0.3333, 0.0, 0.4345], ["C", 0.1667, 0.1667, 0.4345], ["C", 0.3333, 0.5, 0.4345], ["C", 0.5, 0.8333, 0.4345], ["C", 0.5, 0.3333, 0.4345], ["C", 0.6667, 0.6667, 0.4345], ["C", 0.8333, 0.0, 0.4345], ["C", 0.6667, 0.1667, 0.4345], ["C", 0.8333, 0.5, 0.4345], ["C", 0.0, 0.8333, 0.4345], ["C", 0.0, 0.3333, 0.4345], ["Si", 0.1667, 0.6667, 0.3968], ["Si", 0.3333, 0.0, 0.3968], ["Si", 0.1667, 0.1667, 0.3968], ["Si", 0.3333, 0.5, 0.3968], ["Si", 0.5, 0.8333, 0.3968], ["Si", 0.5, 0.3333, 0.3968], ["Si", 0.6667, 0.6667, 0.3968], ["Si", 0.8333, 0.0, 0.3968], ["Si", 0.6667, 0.1667, 0.3968], ["Si", 0.8333, 0.5, 0.3968], ["Si", 0.0, 0.8333, 0.3968], ["Si", 0.0, 0.3333, 0.3968], ["C", 1.0, 0.5, 0.3843], ["C", 0.1667, 0.8333, 0.3843], ["C", 0.0, 0.0, 0.3843], ["C", 0.1667, 0.3333, 0.3843], ["C", 0.3333, 0.6667, 0.3843], ["C", 0.3333, 0.1667, 0.3843], ["C", 0.5, 0.5, 0.3843], ["C", 0.6667, 0.8333, 0.3843], ["C", 0.5, 1.0, 0.3843], ["C", 0.6667, 0.3333, 0.3843], ["C", 0.8333, 0.6667, 0.3843], ["C", 0.8333, 0.1667, 0.3843], ["Si", 1.0, 0.5, 0.3465], ["Si", 0.1667, 0.8333, 0.3465], ["Si", 0.0, 0.0, 0.3465], ["Si", 0.1667, 0.3333, 0.3465], ["Si", 0.3333, 0.6667, 0.3465], ["Si", 0.3333, 0.1667, 0.3465], ["Si", 0.5, 0.5, 0.3465], ["Si", 0.6667, 0.8333, 0.3465], ["Si", 0.5, 1.0, 0.3465], ["Si", 0.6667, 0.3333, 0.3465], ["Si", 0.8333, 0.6667, 0.3465], ["Si", 0.8333, 0.1667, 0.3465], ["C", 0.1667, 0.6667, 0.3338], ["C", 0.3333, 0.0, 0.3338], ["C", 0.1667, 0.1667, 0.3338], ["C", 0.3333, 0.5, 0.3338], ["C", 0.5, 0.8333, 0.3338], ["C", 0.5, 0.3333, 0.3338], ["C", 0.6667, 0.6667, 0.3338], ["C", 0.8333, 0.0, 0.3338], ["C", 0.6667, 0.1667, 0.3338], ["C", 0.8333, 0.5, 0.3338], ["C", 0.0, 0.8333, 0.3338], ["C", 0.0, 0.3333, 0.3338], ["H", 0.1667, 0.6667, 0.3125], ["H", 0.3333, 0.0, 0.3125], ["H", 0.1667, 0.1667, 0.3125], ["H", 0.3333, 0.5, 0.3125], ["H", 0.5, 0.8333, 0.3125], ["H", 0.5, 0.3333, 0.3125], ["H", 0.6667, 0.6667, 0.3125], ["H", 0.8333, 0.0, 0.3125], ["H", 0.6667, 0.1667, 0.3125], ["H", 0.8333, 0.5, 0.3125], ["H", 0.0, 0.8333, 0.3125], ["H", 0.0, 0.3333, 0.3125], ["Si", 0.9963, 0.5017, 0.9997], ["Si", 0.1695, 0.8382, 0.9995], ["Si", 0.0012, 0.0025, 0.0001], ["Si", 0.1657, 0.3344, 0.0015], ["Si", 0.339, 0.6679, 0.999], ["Si", 0.3342, 0.1697, 0.0021], ["Si", 0.494, 0.4951, 0.9996], ["Si", 0.6692, 0.8363, 0.9983], ["Si", 0.4981, 0.0029, 0.9997], ["Si", 0.6678, 0.3347, 0.0007], ["Si", 0.8296, 0.6658, 0.0005], ["Si", 0.8301, 0.1657, 0.9998], ["C", 0.1685, 0.6686, 0.0111], ["C", 0.333, 0.0019, 0.013], ["C", 0.167, 0.1685, 0.0135], ["C", 0.3326, 0.5006, 0.013], ["C", 0.502, 0.8371, 0.0115], ["C", 0.5017, 0.3348, 0.0131], ["C", 0.6625, 0.6657, 0.0116], ["C", 0.8337, 0.0015, 0.0124], ["C", 0.6654, 0.1671, 0.0126], ["C", 0.8323, 0.5014, 0.0133], ["C", 0.9996, 0.8331, 0.0117], ["C", 0.9975, 0.3342, 0.0118], ["Si", 0.1671, 0.667, 0.0496], ["Si", 0.3332, 0.9999, 0.0505], ["Si", 0.1665, 0.1669, 0.0507], ["Si", 0.3335, 0.5003, 0.0504], ["Si", 0.5006, 0.8342, 0.0496], ["Si", 0.5007, 0.334, 0.0506], ["Si", 0.6653, 0.6662, 0.0498], ["Si", 0.8331, 0.0001, 0.05], ["Si", 0.6662, 0.1662, 0.0503], ["Si", 0.833, 0.5001, 0.0505], ["Si", 0.9999, 0.8329, 0.0499], ["Si", 0.9992, 0.3332, 0.05], ["C", 0.1667, 0.5, 0.0628], ["C", 0.3333, 0.8333, 0.0628], ["C", 0.1667, 1.0, 0.0628], ["C", 0.3333, 0.3333, 0.0628], ["C", 0.5, 0.6667, 0.0628], ["C", 0.5, 0.1667, 0.0628], ["C", 0.6667, 0.5, 0.0628], ["C", 0.8333, 0.8333, 0.0628], ["C", 0.6667, 1.0, 0.0628], ["C", 0.8333, 0.3333, 0.0628], ["C", 0.0, 0.6667, 0.0628], ["C", 0.0, 0.1667, 0.0628], ["Si", 0.1667, 0.5, 0.1007], ["Si", 0.3333, 0.8333, 0.1007], ["Si", 0.1667, 1.0, 0.1007], ["Si", 0.3333, 0.3333, 0.1007], ["Si", 0.5, 0.6667, 0.1007], ["Si", 0.5, 0.1667, 0.1007], ["Si", 0.6667, 0.5, 0.1007], ["Si", 0.8333, 0.8333, 0.1007], ["Si", 0.6667, 1.0, 0.1007], ["Si", 0.8333, 0.3333, 0.1007], ["Si", 0.0, 0.6667, 0.1007], ["Si", 0.0, 0.1667, 0.1007], ["C", 0.1667, 0.6667, 0.1133], ["C", 0.3333, 0.0, 0.1133], ["C", 0.1667, 0.1667, 0.1133], ["C", 0.3333, 0.5, 0.1133], ["C", 0.5, 0.8333, 0.1133], ["C", 0.5, 0.3333, 0.1133], ["C", 0.6667, 0.6667, 0.1133], ["C", 0.8333, 0.0, 0.1133], ["C", 0.6667, 0.1667, 0.1133], ["C", 0.8333, 0.5, 0.1133], ["C", 0.0, 0.8333, 0.1133], ["C", 0.0, 0.3333, 0.1133], ["Si", 0.1667, 0.6667, 0.151], ["Si", 0.3333, 0.0, 0.151], ["Si", 0.1667, 0.1667, 0.151], ["Si", 0.3333, 0.5, 0.151], ["Si", 0.5, 0.8333, 0.151], ["Si", 0.5, 0.3333, 0.151], ["Si", 0.6667, 0.6667, 0.151], ["Si", 0.8333, 0.0, 0.151], ["Si", 0.6667, 0.1667, 0.151], ["Si", 0.8333, 0.5, 0.151], ["Si", 0.0, 0.8333, 0.151], ["Si", 0.0, 0.3333, 0.151], ["C", 1.0, 0.5, 0.1635], ["C", 0.1667, 0.8333, 0.1635], ["C", 0.0, 0.0, 0.1635], ["C", 0.1667, 0.3333, 0.1635], ["C", 0.3333, 0.6667, 0.1635], ["C", 0.3333, 0.1667, 0.1635], ["C", 0.5, 0.5, 0.1635], ["C", 0.6667, 0.8333, 0.1635], ["C", 0.5, 1.0, 0.1635], ["C", 0.6667, 0.3333, 0.1635], ["C", 0.8333, 0.6667, 0.1635], ["C", 0.8333, 0.1667, 0.1635], ["Si", 1.0, 0.5, 0.2013], ["Si", 0.1667, 0.8333, 0.2013], ["Si", 0.0, 0.0, 0.2013], ["Si", 0.1667, 0.3333, 0.2013], ["Si", 0.3333, 0.6667, 0.2013], ["Si", 0.3333, 0.1667, 0.2013], ["Si", 0.5, 0.5, 0.2013], ["Si", 0.6667, 0.8333, 0.2013], ["Si", 0.5, 1.0, 0.2013], ["Si", 0.6667, 0.3333, 0.2013], ["Si", 0.8333, 0.6667, 0.2013], ["Si", 0.8333, 0.1667, 0.2013], ["C", 0.1667, 0.6667, 0.2139], ["C", 0.3333, 0.0, 0.2139], ["C", 0.1667, 0.1667, 0.2139], ["C", 0.3333, 0.5, 0.2139], ["C", 0.5, 0.8333, 0.2139], ["C", 0.5, 0.3333, 0.2139], ["C", 0.6667, 0.6667, 0.2139], ["C", 0.8333, 0.0, 0.2139], ["C", 0.6667, 0.1667, 0.2139], ["C", 0.8333, 0.5, 0.2139], ["C", 0.0, 0.8333, 0.2139], ["C", 0.0, 0.3333, 0.2139], ["H", 0.1667, 0.6667, 0.2353], ["H", 0.3333, 0.0, 0.2353], ["H", 0.1667, 0.1667, 0.2353], ["H", 0.3333, 0.5, 0.2353], ["H", 0.5, 0.8333, 0.2353], ["H", 0.5, 0.3333, 0.2353], ["H", 0.6667, 0.6667, 0.2353], ["H", 0.8333, 0.0, 0.2353], ["H", 0.6667, 0.1667, 0.2353], ["H", 0.8333, 0.5, 0.2353], ["H", 0.0, 0.8333, 0.2353], ["H", 0.0, 0.3333, 0.2353], ["O", 0.3357, 0.9993, 0.6199], ["Nb", 0.2441, 0.0812, 0.8145], ["Nb", 0.2215, 0.4375, 0.8925], ["O", 0.678, 0.3362, 0.9677], ["O", 0.4033, 0.2009, 0.7129], ["O", 0.6707, 0.8416, 0.5818], ["O", 0.8773, 0.0269, 0.8742], ["O", 0.3258, 0.4116, 0.8654], ["Nb", 0.513, 0.355, 0.6925], ["O", 0.9612, 0.6082, 0.9186], ["O", 0.1325, 0.186, 0.6855], ["O", 0.6801, 0.5122, 0.918], ["O", 0.7763, 0.5916, 0.631], ["O", 0.1028, 0.3222, 0.8309], ["Nb", 0.7814, 0.8293, 0.876], ["Nb", 0.3185, 0.0192, 0.9391], ["O", 0.129, 0.4176, 0.6806], ["Nb", 0.1968, 0.3058, 0.657], ["O", 0.0445, 0.0029, 0.8199], ["O", 0.8701, 0.1786, 0.6999], ["O", 0.817, 0.1469, 0.5808], ["Nb", 0.323, 0.443, 0.827], ["O", 0.3517, 0.2687, 0.827], ["O", 0.2712, 0.3995, 0.7873], ["Nb", 0.0796, 0.3447, 0.7712], ["O", 0.895, 0.6899, 0.8045], ["O", 0.6796, 0.8393, 0.966], ["O", 0.5822, 0.7439, 0.8794], ["O", 0.1649, 0.6689, 0.6217], ["O", 0.1923, 0.8581, 0.9663], ["La", 0.4056, 0.3188, 0.7554], ["O", 0.9344, 0.1782, 0.783], ["Nb", 0.9312, 0.6262, 0.6122], ["O", 0.1186, 0.2935, 0.9189], ["O", 0.0227, 0.399, 0.7383], ["O", 0.282, 0.4951, 0.6284], ["O", 0.3268, 0.6268, 0.9058], ["La", 0.9133, 0.0471, 0.9327], ["O", 0.3331, 0.1541, 0.5809], ["O", 0.2153, 0.1105, 0.9257], ["O", 0.8128, 0.16, 0.9667], ["O", 0.8637, 0.3332, 0.8402], ["Nb", 0.5122, 0.194, 0.6056], ["La", 0.564, 0.6713, 0.9323], ["O", 0.3894, 0.424, 0.9172], ["Nb", 0.1063, 0.4478, 0.6107], ["O", 0.034, 0.8323, 0.6242], ["Nb", 0.0506, 0.4741, 0.8307], ["Nb", 0.6847, 0.577, 0.8138], ["O", 0.7912, 0.7955, 0.8358], ["O", 0.9816, 0.5066, 0.9672], ["O", 0.6901, 0.4822, 0.8429], ["O", 0.6375, 0.1417, 0.624], ["Nb", 0.1535, 0.0068, 0.6074], ["O", 0.4962, 0.4991, 0.5807], ["Nb", 0.2894, 0.3009, 0.9444], ["La", 0.8425, 0.0945, 0.8296], ["O", 0.2949, 0.0951, 0.78], ["Nb", 0.0544, 0.2928, 0.7107], ["O", 0.8049, 0.8174, 0.9132], ["La", 0.5376, 0.5702, 0.6215], ["La", 0.811, 0.2627, 0.6603], ["O", 0.3271, 0.6817, 0.5796], ["Nb", 0.6652, 0.1571, 0.9403], ["O", 0.6747, 0.0212, 0.9206], ["O", 0.6064, 0.4546, 0.7856], ["O", 0.5128, 0.5937, 0.8199], ["O", 0.6067, 0.9722, 0.8401], ["O", 0.8499, 0.6596, 0.5804], ["O", 0.0243, 0.0043, 0.5809], ["O", 0.3383, 0.1777, 0.9691], ["O", 0.1837, 0.1525, 0.6309], ["O", 0.2204, 0.9145, 0.833], ["O", 0.2873, 0.8806, 0.9146], ["Nb", 0.9923, 0.7975, 0.8346], ["O", 0.18, 0.8444, 0.58], ["O", 0.3529, 0.6658, 0.9667], ["O", 0.0728, 0.4589, 0.8776], ["O", 0.4007, 0.4026, 0.6651], ["O", 0.1483, 0.3556, 0.5813], ["O", 0.1626, 0.2696, 0.7408], ["O", 0.0318, 0.6362, 0.8432], ["O", 0.012, 0.0127, 0.9682], ["Nb", 0.6892, 0.9986, 0.6063], ["O", 0.5526, 0.483, 0.719], ["O", 0.2751, 0.5961, 0.8352], ["O", 0.7938, 0.0121, 0.6339], ["O", 0.4679, 0.4692, 0.9668], ["O", 0.6727, 0.3438, 0.6803], ["O", 0.7908, 0.3285, 0.9214], ["O", 0.4939, 0.8363, 0.6222], ["O", 0.4978, 0.1585, 0.9248], ["O", 0.0556, 0.4835, 0.793], ["O", 0.4965, 0.995, 0.58], ["La", 0.8428, 0.4841, 0.8788], ["O", 0.5111, 0.3273, 0.626], ["O", 0.8162, 0.6496, 0.9676], ["Nb", 0.3296, 0.8186, 0.6058], ["Nb", 0.804, 0.509, 0.9423], ["O", 0.9288, 0.4537, 0.6279], ["O", 0.6479, 0.3157, 0.5794], ["O", 0.0286, 0.2855, 0.6335], ["O", 0.1696, 0.3328, 0.9684], ["La", 0.4249, 0.8204, 0.8616], ["La", 0.1773, 0.6558, 0.9386], ["O", 0.0034, 0.5106, 0.581], ["O", 0.4923, 0.0213, 0.9666], ["O", 0.9291, 0.7597, 0.871]]}, "definitions": "The barrier for holes is the channel's valence edge less the insulator's, and that for electrons is the insulator's conduction edge less the channel's. By our own rule, the glass's valence edge passes over one filled level for every 20 anions, which in oxides usually puts it 0.2 to 0.7 eV under the highest, and with nitrogen can put it further. Its conduction edge passes over up to as many empty levels that are spread over fewer than ten atoms.", "run_times": ["r²SCAN and HSE06 on the channel's crystal (8 atoms): 8 s on 16 vCPUs (Intel Xeon).", "melt, quench and vibrations of the glass with PET-MAD, 6 runs (96 atoms): 1,632 to 2,655 s each on 4 vCPUs (AMD EPYC).", "r²SCAN relaxation of the glass in the DFT code, 6 runs (96 atoms): 173 to 681 s each on 16 vCPUs (AMD EPYC, Intel Xeon).", "levels of the glass in the DFT code, once with HSE06 and twice with dielectric-dependent PBE0, 6 runs (96 atoms): 316 to 1,322 s each on 16 vCPUs (AMD EPYC, Intel Xeon).", "melt and quench of the insulator on the channel with PET-MAD, 10 runs (276 atoms): 1,242 to 2,063 s each on 16 vCPUs (AMD EPYC).", "r²SCAN relaxation of the stack in the DFT code, 10 runs (372 atoms): 257 to 844 s each on 16 vCPUs (AMD EPYC, Intel Xeon)."]}